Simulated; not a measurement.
{"formula": "CsNdCdTe3", "space_group": "Cmcm", "property": "lattice thermal conductivity", "of": {"temperature_K": 300}, "method": {"name": "the phonons' Boltzmann equation with three-phonon, four-phonon and isotope scattering, and wave-like tunnelling between branches, on forces from r²SCAN+rVV10", "program": "Our DFT code, phono3py 4.13 and FourPhonon 1.3, with our own scripts for the force constants", "known_error": "In our test of r²SCAN near 300 K on 44 crystals that are bonded in three dimensions, it lay typically 13% above single crystals' measured values and 50% above polycrystals', and one in ten was off by a factor of 2."}, "notes": ["The conductivity is a mean over directions, for the perfect lattice as it is at 0 K, whether or not that survives to this temperature.", "The force constants were fitted to the forces in 118 randomly displaced supercells, with Born charges found by perturbation theory in our DFT code with r²SCAN.", "The strongest bonds set the cubic forces' share, which says little of a loosely held atom.", "The carriers' medians are weighted by the heat that each mode carries, and that of the free path needn't be the product of the other two. These medians follow whichever modes still carry the heat, so more scattering can raise them.", "The carriers' speed along a direction is only its part that way, and the figures that name no direction are of the mean.", "Branches are counted from the lowest at each wavevector.", "The phonons' mesh has 750 wavevectors, and a listed mode's share of the heat is that of all its equivalent wavevectors together. The modes nearest Γ also stand for the longer waves that the mesh misses, so their shares, and those of the lowest frequencies, depend on the mesh.", "Tunnelling between branches is in the conductivity, and is left out of the shares of the heat and of the medians.", "The 4f levels of Nd, which scatter phonons and hold heat in a real crystal, are left out.", "An element's sites are numbered in the order in which the structure lists them.", "Wavevectors q are in the reciprocal axes of the conventional cell. After ≡ comes the shortest equivalent one.", "Our tests of these vibrations against measurement had no crystal with a partly filled 4f shell in the core.", "The values leave out spin–orbit coupling.", "The remaining notes are on the crystal's structure and ground state.", "Nd is calculated as trivalent, with its 4f electrons held in the core, so their moment and levels are left out. Its PAW file is pslibrary's, regenerated with an added f projector that was set by agreement with VASP.", "The gap in r²SCAN+rVV10 is typically 20 to 30% too narrow, by our tests.", "With spin–orbit coupling a gap in r²SCAN+rVV10 is usually too narrow, so it needn't be nearer the real one than the gap without.", "The ground state's values with spin–orbit coupling are our DFT code's without it, plus the changes that VASP finds in r²SCAN, since our DFT code can't add it with our PAW files that hold 4f electrons in the core."], "caution": "Some of these results are doubtful; see the notes after them.", "structure": {"cell": {"a": 4.584, "b": 16.707, "c": 12.011}, "sites": [["Cs", "4c", 0, 0.2526, 0.25], ["Nd", "4a", 0, 0, 0], ["Cd", "4c", 0, 0.5399, 0.25], ["Te", "4c", 0, 0.9349, 0.25], ["Te", "8f", 0, 0.372, 0.5514]], "relaxed_in": "r²SCAN+rVV10", "starting_structure": "a measured one from the Crystallography Open Database"}, "values": {"conductivity_W_per_m_K": 0.91, "conductivity_by_axis_W_per_m_K": {"a": 1.4, "b": 0.4, "c": 0.91}, "isotopically_pure_conductivity_W_per_m_K": 0.92, "conductivity_in_100_nm_grains_W_per_m_K": 0.74, "conductivity_by_axis_within_one_100_nm_grain_W_per_m_K": {"a": 1.1, "b": 0.33, "c": 0.78}, "frequency_below_which_heat_is_carried_in_100_nm_grains_cm-1": {"50%": 33, "90%": 89}, "percent_of_heat_by_the_lowest_three_branches_in_100_nm_grains": 48, "lattice_thermal_diffusivity_mm2_per_s": 0.86, "isochoric_heat_capacity_MJ_per_m3_K": 1.06, "heat_carriers": {"median_free_path_nm": 14, "median_speed_km_per_s": 1.3, "median_lifetime_ps": 11, "percent_of_heat_capacity_that_carries_half_the_heat": 2.5}, "heat_carriers_along_the_best_direction": {"median_speed_km_per_s": 1.2, "median_lifetime_ps": 12, "percent_of_heat_capacity_that_carries_half_the_heat": 1.5}, "heat_carriers_along_the_worst_direction": {"median_speed_km_per_s": 0.73, "median_lifetime_ps": 14, "percent_of_heat_capacity_that_carries_half_the_heat": 0.65}, "frequency_below_which_heat_is_carried_cm-1": {"50%": 30, "90%": 80}, "percent_of_heat_by_frequency_cm-1": {"0 to 20": 27, "20 to 40": 40, "40 to 60": 15, "60 to 80": 8, "80 to 100": 3, "100 to 120": 2, "over 120": 5}, "percent_of_heat_by_branch": {"1": 17, "2": 17, "3": 20, "4": 9, "5": 7, "6": 2, "7 to 36": 27}, "modes_that_carry_the_most_heat": [{"branch": 3, "at": "q = (1/15, 0, 0)", "equivalent_wavevectors": 2, "frequency_cm-1": 14, "speed_km_per_s": 2.8, "lifetime_ps": 100, "percent_of_heat": 4.4}, {"branch": 4, "at": "q = (2/15, 1/5, 1/5)", "equivalent_wavevectors": 8, "frequency_cm-1": 33, "speed_km_per_s": 2.4, "lifetime_ps": 19, "percent_of_heat": 1.5}, {"branch": 2, "at": "q = (1/15, 0, 1/5)", "equivalent_wavevectors": 4, "frequency_cm-1": 14, "speed_km_per_s": 1.8, "lifetime_ps": 50, "percent_of_heat": 1.5}, {"branch": 3, "at": "q = (1/15, 1/5, 0)", "equivalent_wavevectors": 4, "frequency_cm-1": 17, "speed_km_per_s": 2.7, "lifetime_ps": 23, "percent_of_heat": 1.4}, {"branch": 3, "at": "q = (0, 1/5, 0)", "equivalent_wavevectors": 2, "frequency_cm-1": 8, "speed_km_per_s": 2.1, "lifetime_ps": 75, "percent_of_heat": 1.3}, {"branch": 2, "at": "q = (1/15, 1/5, 1/5)", "equivalent_wavevectors": 8, "frequency_cm-1": 15, "speed_km_per_s": 1.7, "lifetime_ps": 26, "percent_of_heat": 1.2}, {"branch": 2, "at": "q = (0, 0, 1/5)", "equivalent_wavevectors": 2, "frequency_cm-1": 10, "speed_km_per_s": 1.7, "lifetime_ps": 58, "percent_of_heat": 1.1}, {"branch": 2, "at": "q = (1/15, 0, 0)", "equivalent_wavevectors": 2, "frequency_cm-1": 8, "speed_km_per_s": 1.7, "lifetime_ps": 65, "percent_of_heat": 1.0}], "heat_capacity_weighted_anharmonic_linewidth_percent_of_frequency": 2.5, "cubic_forces_at_classical_thermal_displacements_percent_of_harmonic": 23, "four_phonon_percent_of_heat_carrying_phonons_scattering": 13, "tunnelling_percent_of_conductivity": 8}, "ground_state": {"method": "r²SCAN+rVV10", "program": "our DFT code", "energy_above_hull_meV_per_atom": 0, "magnetic_order_without_4f_moments": "none"}, "notes_on_the_results": {"notes": ["The conductivity would be 15% higher without four-phonon scattering, and 1% lower in the relaxation-time approximation.", "Our own correction for the longest sound waves, which phono3py's mesh samples poorly, gives 8% of the conductivity.", "The grains' walls are taken to scatter every phonon. The conductivity in grains includes 0.07 W/(m K) of tunnelling, which was calculated again with the walls' scattering added to the modes' widths. The values by axis within one grain include tunnelling.", "Tunnelling isn't calculated again for the mean values without four-phonon scattering and with one isotope of each element, but is held at 0.07 W/(m K).", "By the fitted force constants, the lowest optical mode at Γ is 25 cm⁻¹, with 44% of its kinetic energy on Te (32% on Te2 and 12% on Te1), 28% on Nd and 27% on Cs; and the lowest mode of the waves that double the cell, at the zone-boundary point q = (1, 0, 0) ≡ (0, 1, 0), is 15 cm⁻¹, moving the atoms mostly along c, with 53% of its kinetic energy on Te (30% on Te2 and 23% on Te1), 26% on Nd and 15% on Cd. Under 40 cm⁻¹ the fit can be off by tens of cm⁻¹, and can hide a weak instability. A mode can be low because its atoms are heavy, so these shares needn't show which atom is held most loosely.", "A separate calculation of its harmonic spectrum, by frozen waves, found no imaginary mode at its own wavevectors.", "The remaining notes are on the crystal's structure and ground state.", "The ground state's band edges weren't searched for again with spin–orbit coupling, so its gap with that may be too wide."]}, "run_times": {"this_property": ["Drawing of randomly displaced supercells: 2 s on 4 vCPUs (Intel Xeon).", "Our DFT code, r²SCAN+rVV10 single point, 122 runs: from 13 s (36 atoms, 2×2×2 k-mesh) to 46 s (60 atoms, 2×2×2 k-mesh) on 16 vCPUs, summing to 49 min.", "Our DFT code, r²SCAN DFPT permittivity and Born charges with their ground state (12 atoms, 48 k-points, 256-point k-mesh for the field's response in a reduced basis): 8.8 min on 16 vCPUs (Intel Xeon).", "phono3py and FourPhonon, phonon Boltzmann transport with three-phonon scattering and randomly sampled four-phonon processes, after a fit of force constants to given forces (12 atoms, 750 three-phonon q-points): 4.9 min on 16 vCPUs (Intel Xeon).", "Together these used 17 vCPU-hours."]}}